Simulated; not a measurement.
{"formula": "Eu2Mn5Al12", "space_group": "R-3m", "property": "electric field gradients and quadrupole couplings", "method": {"name": "r²SCAN", "program": "dft", "known_error": "In our tests on 74 crystals, none a known magnet or with a U, 83 quadrupole couplings lay typically 10% from the measured ones, but small ones can be far off, and in four salts with nearly degenerate d orbitals Fe's Mössbauer splittings were mostly 1.6 to 3 times too large."}, "notes": ["The gradients are for atoms at rest. Vzz is the tensor's principal value of largest size. A coupling is the size of eQVzz/h, for the isotope's tabulated quadrupole moment Q (Stone, IAEA, INDC(NDS)-0833, 2021). A site's number counts its element's sites in the structure's order.", "Spin–orbit coupling is left out, which can move the gradients at and beside Eu. In our tests it moved some heavy elements' by next to nothing, and Bi's in Bi₂Se₃ by over half.", "We haven't compared a gradient at Eu with measurement, so the known error doesn't cover it.", "The remaining notes are on the crystal's structure and ground state.", "r²SCAN puts Eu's filled 4f levels too high, which narrows the gap of a compound of divalent Eu or closes it, and its volume can be 5% too small.", "r²SCAN can give a metal moments that are too large, or that the real one lacks, and can choose the wrong order."], "caution": "Some of these results are doubtful; see the notes after them.", "values": {"sites": {"Eu": {"Vzz_1e21_V_per_m2": -4.35, "asymmetry": 0.0, "isotope": "151Eu", "quadrupole_coupling_size_MHz": 94.9, "highest_NQR_line_MHz": 28.5}, "Mn1": {"Vzz_1e21_V_per_m2": 1.54, "asymmetry": 0.0, "isotope": "55Mn", "quadrupole_coupling_size_MHz": 12.3, "highest_NQR_line_MHz": 3.69}, "Mn2": {"Vzz_1e21_V_per_m2": -2.69, "asymmetry": 0.14, "isotope": "55Mn", "quadrupole_coupling_size_MHz": 21.5, "highest_NQR_line_MHz": 6.42}, "Al1": {"Vzz_1e21_V_per_m2": -2.22, "asymmetry": 0.26, "Vzz_axis": "at 17° to its shortest bond (to Mn)", "isotope": "27Al", "quadrupole_coupling_size_MHz": 7.86, "highest_NQR_line_MHz": 2.33}, "Al2": {"Vzz_1e21_V_per_m2": 1.81, "asymmetry": 0.43, "isotope": "27Al", "quadrupole_coupling_size_MHz": 6.43, "highest_NQR_line_MHz": 1.87}}}, "structure": {"cell": {"a": 9.122, "c": 13.348}, "sites": [["Eu", "6c", 0, 0, 0.3459], ["Mn", "6c", 0, 0, 0.0989], ["Mn", "9d", 0.5, 0, 0.5], ["Al", "18f", 0.285, 0, 0], ["Al", "18h", 0.1574, 0.8426, 0.1827]], "relaxed_in": "r²SCAN", "starting_structure": "a calculated one from the Materials Project"}, "ground_state": {"method": "r²SCAN", "program": "dft", "energy_above_hull_meV_per_atom": 19, "magnetic_order": "ferrimagnetic", "kind_of_order_is_decided_in_this_method": false}, "notes_on_the_results": {"notes": ["By Löwdin's projections, Al1's p orbital along the axis of Vzz holds 0.86 electrons, and the two across it 0.75 each on average; Al2's p orbital along the axis of Vzz holds 0.68 electrons, and the two across it 0.83 each on average. These counts move charge from anions to cations, so they compare only between sites with like neighbours, and to about 0.03 electron. In our tests an imbalance of under 0.2 electron followed the gradient poorly.", "At Eu, Mn1 and Mn2, a coarser mesh of k-points may change the gradient by up to a quarter, or by 0.04 × 10²¹ V/m² where it is small.", "The gradients are those of the magnetic state, whose order, uneven filling of the orbitals or slight distortion can give a site a gradient or an asymmetry that the structure's symmetry forbids. Where it makes a site's atoms differ, the largest is given. Vzz runs from +1.73 to +1.81 at Al2, from −4.35 to −0.90 at Eu and from +0.84 to +1.54 at Mn1. An NQR line leaves out the hyperfine field of that order, which would split it.", "The remaining notes are on the crystal's structure and ground state.", "The magnetic order is undecided, since the lowest states are too close to rank with confidence.", "In its magnetic order, a distortion shifts atoms by up to 0.08 Å, which is averaged out in the structure that is given."]}, "run_times": {"this_property": ["r²SCAN single point with electric field gradients, 2 runs (19 atoms, spin-polarised): 75 s (7×7×7 k-mesh) and 1.8 min (9×9×9 k-mesh) on 16 vCPUs (AMD EPYC).", "r²SCAN single point (19 atoms, 400 k-points, spin-polarised): 89 s on 16 vCPUs (AMD EPYC).", "Together these used 73 vCPU-minutes."]}}